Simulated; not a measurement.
{"formula": "Pt9CuAl2", "space_group": "P4/mmm", "property": "relaxed structure and formation energy", "method": {"name": "r²SCAN", "program": "our DFT code", "known_error": "On alloys and other crystals with few anions or none in our tests, it missed measured formation enthalpies by 0.05 eV per atom and volumes by 1.5% on average. Its competing phases and elements may have used any of our builds. Put on one zero, their energies agreed within 0.13 meV per atom in nine of ten, but about one magnetic run in fifty ended in another state."}, "notes": ["A learned potential took the relaxation's first steps, and DFT finished it. No distortion of lower symmetry was looked for, except any that an order of spins or orbitals brings, so the crystal may be unstable against one.", "The values with spin–orbit coupling rest on a further run, with no atom moved. All the others leave it out. In our tests on six compounds, our DFT code and VASP differed by 0.01 eV per atom on average in the coupling's effect on the formation energy.", "The hull is built from a list of measured and predicted phases of these elements, in the same method. Most of those were relaxed by a learned potential and then loosely by DFT, which in a few left the potential's cell as it was.", "In our tests the cohesive energies of 22 transition metals missed by 0.4 eV per atom on average, and a compound carries its elements' errors in proportion.", "The states at the Fermi level are averaged over about 0.1 eV.", "A label such as Pt1 counts that element's sites, in the structure's order.", "The formation energy is relative to fcc Pt, fcc Cu and fcc Al.", "Our list of phases has no other structure of this formula, so none was compared."], "values": {"formation_energy_eV_per_atom": -0.511, "energy_above_hull_meV_per_atom": 27, "cohesive_energy_eV_per_atom": 5.69, "band_gap_eV": 0.0, "states_at_fermi_level_per_eV_per_atom": 0.87, "unenhanced_sommerfeld_coefficient_mJ_per_K2_per_mol_of_atoms": 2.05, "density_g_per_cm3": 17.72, "volume_Å3_per_atom": 14.63, "magnetic_order": "none", "formation_energy_with_spin_orbit_eV_per_atom": -0.485, "band_gap_with_spin_orbit_eV": 0.0, "states_at_fermi_level_with_spin_orbit_per_eV_per_atom": 0.95, "dimensions_of_bonding": 3, "is_polar": false, "nearest_neighbours_Å": {"Pt–Al": 2.71, "Pt–Cu": 2.74, "Pt–Pt": 2.74}, "neighbours": {"Pt1": "4 Cu at 2.74 Å and 8 Pt at 2.75 Å [cuboctahedron]", "Pt2": "8 Pt at 2.74 Å and 4 Al at 2.78 Å [cuboctahedron]", "Pt3": "8 Pt (4 at 2.74 and 4 at 2.75 Å) and 4 Al at 2.74 Å [cuboctahedron]", "Pt4": "2 Al at 2.71 Å, 8 Pt (4 at 2.74 and 4 at 2.75 Å) and 2 Cu at 2.75 Å [cuboctahedron]", "Cu": "12 Pt (4 at 2.74 and 8 at 2.75 Å) [cuboctahedron]", "Al": "12 Pt (4 at 2.71, 4 at 2.74 and 4 at 2.78 Å) [cuboctahedron]"}, "shortest_distances_of_other_pairs_Å": {"Cu–Al": 3.84, "Cu–Cu": 3.88, "Al–Al": 3.88}, "lowest_mixture_of_other_formulas": [{"formula": "Pt3Al", "space_group": "P4/mbm", "share_of_atoms": 0.667, "formation_energy_eV_per_atom": -0.736, "structure_is_from": "the Materials Project"}, {"formula": "Pt3Cu", "space_group": "Cmmm", "share_of_atoms": 0.333, "formation_energy_eV_per_atom": -0.141, "structure_is_from": "Alexandria"}], "energy_above_that_mixture_meV_per_atom": 27}, "structure": {"cell": {"a": 3.881, "c": 11.657}, "sites": [["Pt", "1a", 0, 0, 0], ["Pt", "2e", 0, 0.5, 0.5], ["Pt", "2g", 0, 0, 0.334], ["Pt", "4i", 0, 0.5, 0.167], ["Cu", "1c", 0.5, 0.5, 0], ["Al", "2h", 0.5, 0.5, 0.3291]], "relaxed_in": "r²SCAN", "before_relaxation": {"source": "a calculated one from the Alexandria database", "space_group": "P4/mmm", "cell": {"a": 3.921, "c": 11.745}, "sites": [["Pt", "1a", 0, 0, 0], ["Pt", "2e", 0, 0.5, 0.5], ["Pt", "2g", 0, 0, 0.3342], ["Pt", "4i", 0, 0.5, 0.1673], ["Cu", "1c", 0.5, 0.5, 0], ["Al", "2h", 0.5, 0.5, 0.3296]]}}, "notes_on_the_results": {"notes": ["The relaxed crystal is itself among the listed phases, one from Alexandria.", "No lower state came from starting with parallel or opposed spins."]}, "run_times": {"relaxation_and_ground_state": ["The learned potential PET-MAD, first guess at the structure, which DFT may not use (12 atoms): 15 s on 4 vCPUs (AMD EPYC).", "Our DFT code, r²SCAN single point, 12 runs (12 atoms): from 16 s (50 k-points, spin-polarised) to 35 s (243 k-points, spin-polarised, light settings) on 4 vCPUs (Intel Xeon), summing to 5.3 min.", "Our DFT code, r²SCAN single point, 2 runs (12 atoms, 243 k-points, spin-polarised, light settings): 14 to 24 s each on 16 vCPUs (Intel Xeon).", "Our DFT code, r²SCAN relaxation, 2 runs (12 atoms): 12 s (200 k-points, 5 steps) and 16 s (486 k-points, 4 steps) on 16 vCPUs (Intel Xeon).", "Our DFT code, r²SCAN single point with band energies (12 atoms, 256 k-points, bands at 126 k-points): 15 s on 16 vCPUs (Intel Xeon).", "Our DFT code, r²SCAN single point with density of states (12 atoms, 128 k-points, 1,024-point k-mesh for the density of states): 42 s on 4 vCPUs (Intel Xeon).", "Our DFT code, r²SCAN+SOC single point with density of states (12 atoms, 128 k-points, 1,024-point k-mesh for the density of states): 23 s on 16 vCPUs (Intel Xeon).", "Together these used 53 vCPU-minutes."]}}